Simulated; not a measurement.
{"formula": "C24H16Cu2FeI4N8", "space_group": "P-1", "property": "band gap", "method": {"name": "HSE06, without phonons or spin–orbit coupling, but for the values that name the coupling", "program": "dft", "known_error": "In our tests on eight compounds of Cr, Fe, Co or Ni without moments, HSE06's gap was always wider than the measured one, by 0.5 to 2.3 eV, about as much as it lay above plain r²SCAN's."}, "notes": ["If this gap lies between the filled and the empty d levels of Fe, HSE06 may overstate it, since in pyrite it sets such levels over 1 eV farther apart than GW does (Zhang and Jiang, 2021, Front. Chem. 9, 747972).", "The change that spin–orbit coupling makes to the gap is from HSE06 made self-consistent with it.", "Coordinates of k are in the reciprocal axes of the conventional cell."], "caution": "The crystal's structure or ground state is in some doubt; see the notes after the results.", "structure": {"cell": {"a": 7.878, "b": 8.448, "c": 10.18, "alpha": 91.17, "beta": 91.51, "gamma": 92.11}, "sites": [["Cu", "2i", 0.487, 0.7226, 0.8223], ["Fe", "1a", 0, 0, 0], ["C", "2i", 0.0186, 0.5608, 0.1961], ["C", "2i", 0.0287, 0.6818, 0.1067], ["C", "2i", 0.0365, 0.4071, 0.6783], ["C", "2i", 0.0592, 0.1355, 0.7405], ["C", "2i", 0.0754, 0.2523, 0.6471], ["C", "2i", 0.2889, 0.8212, 0.8732], ["C", "2i", 0.2935, 0.1823, 0.1465], ["C", "2i", 0.4197, 0.7176, 0.3635], ["C", "2i", 0.4427, 0.3728, 0.8661], ["C", "2i", 0.4363, 0.5596, 0.3291], ["C", "2i", 0.4622, 0.2127, 0.8404], ["C", "2i", 0.4681, 0.8349, 0.2773], ["N", "2i", 0.0096, 0.1681, 0.8633], ["N", "2i", 0.1762, 0.8902, 0.916], ["N", "2i", 0.172, 0.1173, 0.1003], ["N", "2i", 0.4948, 0.486, 0.784], ["H", "2i", 0.0542, 0.4421, 0.1684], ["H", "2i", 0.0491, 0.5007, 0.6078], ["H", "2i", 0.0703, 0.661, 0.0079], ["H", "2i", 0.0881, 0.0139, 0.7191], ["H", "2i", 0.3826, 0.4125, 0.9549], ["H", "2i", 0.3937, 0.4663, 0.3931], ["H", "2i", 0.4204, 0.126, 0.9106], ["H", "2i", 0.4541, 0.9595, 0.3001], ["I", "2i", 0.1602, 0.199, 0.4583], ["I", "2i", 0.3315, 0.7688, 0.552]], "relaxed_in": "r²SCAN+rVV10", "starting_structure": "a measured one from the Crystallography Open Database"}, "values": {"band_gap_eV": 3.14, "gap_type": "indirect, but nearly direct", "valence_top_at": "Γ", "conduction_bottom_at": "zone-boundary point k = (−0.5, 0.5, 0.5)", "least_direct_gap_eV": 3.15, "least_direct_gap_at": "zone-boundary point k = (0, 0, 0.5)", "band_gap_with_spin_orbit_eV": 3.12, "least_direct_gap_with_spin_orbit_eV": 3.14}, "ground_state": {"method": "r²SCAN+rVV10", "program": "dft", "energy_above_hull_meV_per_atom": 332, "band_gap_eV": 1.85, "band_gap_with_spin_orbit_eV": 1.84, "magnetic_order": "none"}, "notes_on_the_results": {"notes": ["The remaining notes are on the crystal's structure and ground state.", "Its volume ends 10% smaller and its cell's a ends 6% shorter than in the measured structure from which it began. The calculation leaves out thermal and zero-point expansion.", "An atom of Fe has a shortest bond of 1.91 Å, against 2.17 in the starting structure. So it may have ended in a lower spin state than the real crystal's, and then the structure, moments and gap aren't the real one's."]}, "run_times": {"this_property": ["HSE06 single point with band energies, 2 runs (55 atoms): 29 s (8 k-points, bands at 3 k-points) and 47 s (18 k-points, bands at 7 k-points) on 32 vCPUs (AMD EPYC).", "HSE06+SOC single point with band energies (55 atoms, 8 k-points, bands at 3 k-points): 2.6 min on 32 vCPUs (AMD EPYC).", "Together these used 2.1 vCPU-hours."]}}